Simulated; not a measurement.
{"formula": "MnWO4", "space_group": "P2/c", "property": "how the gap and the moments change with volume and pressure", "method": {"name": "a calculation under pressure, starting from the crystal as relaxed in revPBE", "program": "our DFT code", "run_in": "revPBE", "as_run": ["Our DFT code calculated the response to pressure, in revPBE."], "in_general": "The crystal is held at 2% less and more volume, or 1% if its gap is narrow, with its shape and atoms relaxed, in the ground state's own method and magnetic order. The gap is that method's own, and not a hybrid's. No slope counts where the two sides differ widely, as when another band edge or spin state takes over. Our DFT code or VASP gives each cell's forces, stress, moments and levels. Our DFT code relaxes the atoms, and our own scripts do so for VASP, whose stress they correct for its cutoff. They also choose the cells and take differences."}, "values": {"gap's_slope_with_the_logarithm_of_the_volume_in_eV": 4.1, "gap's_slope_with_pressure_in_meV_per_GPa": -42.1, "least_direct_gap's_slope_with_the_logarithm_of_the_volume_in_eV": 4.5, "growth_of_the_moments_for_1%_more_volume_in_%": 0.23, "bulk_modulus_under_hydrostatic_pressure_in_GPa": 97}, "structure": {"cell": {"a": 4.85, "b": 5.899, "c": 5.039, "beta": 91.25}, "sites": [["Mn", "2e", 0, 0.1821, 0.25], ["W", "2f", 0.5, 0.6774, 0.25], ["O", "4g", 0.2471, 0.1316, 0.6016], ["O", "4g", 0.2887, 0.3943, 0.0591]], "relaxed_in": "revPBE", "starting_structure": "a measured one from the Crystallography Open Database"}, "notes_on_the_results": {"notes": ["Our DFT code calculated the response to pressure, in revPBE.", "Under pressure: with 2% less and more volume (steps of 0.02 in ln V), and the shape and atoms relaxed, in the same magnetic order, the pressure changes by +2.15 and −1.75 GPa, which is a bulk modulus of 97.3 GPa. Each 1% of volume changes a by 0.35%, b by 0.54% and c by 0.11%.", "The revPBE gap changes by −81 meV when squeezed and by +83 meV when stretched, so dE/d ln V is 4.10 eV and dE/dP is −42.1 meV per GPa.", "The least direct gap changes by −89 meV when squeezed and by +91 meV when stretched, so its dE/d ln V is 4.50 eV and its dE/dP is −46.2 meV per GPa.", "The integral of the spin density's size, which is 0.79 μB per atom, changes by −0.48% when squeezed and by +0.43% when stretched, so d ln m/d ln V is 0.23."]}, "run_times": {"this_calculation": ["Our DFT code, revPBE relaxation in a fixed cell, 9 runs (48 atoms, 96 k-points, spin-polarised): from 2.1 min (3 steps) to 10 min (6 steps) on 16 vCPUs, summing to 49 min.", "Our DFT code, revPBE single point with band energies, 3 runs (48 atoms, 96 k-points, spin-polarised): from 60 s (bands at 33 k-points) to 2.8 min (bands at 34 k-points) on 16 vCPUs, summing to 5.2 min.", "Together these used 15 vCPU-hours."]}}